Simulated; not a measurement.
{"material": "amorphous Ti₀.₉La₀.₁O₁.₉₅ on 4H-SiC", "family": "amorphous insulators on GaN and silicon carbide", "design": {"channel": "4H-SiC", "host": "Ti", "guest": "La", "share": 0.1, "nitrogen": 0}, "what": "one cell of amorphous Ti₀.₉La₀.₁O₁.₉₅", "formula": "La4Ti31O68", "method": "Quenched from the melt with the learned potential PET-MAD, which also gave the vibrations, and relaxed with its cell in r²SCAN (our DFT code). The gap with vibrations is from one snapshot, so its difference from the gap at rest is noisy. A gap is at Γ. It passes over one filled level for every 20 anions, and up to as many empty ones that are spread over fewer than ten atoms. The number of empty levels that are passed over is 1 in r²SCAN, 1 in HSE06, and in dielectric-dependent PBE0 1 at rest and 2 in the snapshot. So those four gaps may not all end on the same level. With 1 empty level passed over in each, and the same filled ones, the gaps would be 3.51, 4.71, 5.33 and 4.96 eV. Our DFT code is version 0.2.0, and VASP is version 6.6.1, in our patched build r10. PET-MAD gives forces in two ways, as the gradient of its energy and by a quicker direct prediction, which needn't agree with it. This cell was quenched with the gradient, and the glasses in the method's own check against measurements with the direct forces. The optical permittivity is from r²SCAN in VASP.", "check_against_measurements": {"summary": "Barriers for holes were compared with 18 photoemission values from three groups, mostly of simple oxides on GaN. A change of insulator within one group's values was 0.63 eV off, against 1.03 eV for predicting no change, but among the metal oxides alone it was hardly better than predicting no change. Barriers for electrons failed the same check (1.6 eV off, no better than no change), and oxynitrides, the interface's own dipole and the other properties are unchecked.", "properties": {"barrier for holes": {"bar": "missed, with an error in a change of 0.63 eV, where 0.5 was allowed and predicting no change gives 1.03", "least_change_taken_as_resolved": "0.65 eV"}}, "failed": {"barrier for electrons": "an error in a change of 1.63 eV, against a bar of 0.50 and 1.60 for predicting no change"}}, "known_limit": "Against 12 measured cases on GaN and SiC, ten of this method's conduction edges were within about 0.8 eV, as often high as low. MgO's was about 3 eV too low, and that of an oxide of Al and Ti 1.5 eV too high. So a change in the barrier for electrons between insulators was no better than predicting none.", "caveats": ["By our own rule, a cell is partly crystallised if its cations' strongest Bragg peak is over half a perfect crystal's. Glassy ones have 0.15 to 0.4 of it, and some lie between.", "The hybrid's gaps of these glasses can miss those of real films by about 2 eV either way. Silica's is 9.9 eV against a measured 8.9 (Afanas'ev and Stesmans, 2000), and MgO's barriers on GaN are 2.3 eV for holes and 0.1 for electrons, against a measured 1.2 and 2.8 (Supardan and colleagues, 2019)."], "quench_ps": 13.8, "partly_crystallised": false, "density_g_cm3": 3.525, "optical_permittivity_zz": 4.243, "gap_ev": {"r2scan": 3.51, "hse06": 4.707, "dielectric_dependent_pbe0": 5.335, "dielectric_dependent_pbe0_with_vibrations": 5.001}, "cations": {"La": {"anions_around": 7.75, "median_bond_angstrom": 2.537}, "Ti": {"anions_around": 5.097, "median_bond_angstrom": 1.894}}, "largest_force_left_ev_angstrom": 0.024, "structure_from_learned_potential": {"lattice_angstrom": [[11.414, 0.0, 0.0], [0.0, 11.414, 0.0], [0.0, 0.0, 11.414]], "sites_fractional": [["O", 0.8157, 0.0342, 0.8583], ["O", 0.1238, 0.5368, 0.564], ["O", 0.2444, 0.0447, 0.9057], ["O", 0.3314, 0.742, 0.2314], ["Ti", 0.6272, 0.9503, 0.2693], ["Ti", 0.8935, 0.1006, 0.7311], ["O", 0.3077, 0.3402, 0.877], ["Ti", 0.2698, 0.7281, 0.3793], ["O", 0.4289, 0.3, 0.2511], ["O", 0.3019, 0.6889, 0.5564], ["Ti", 0.2731, 0.528, 0.5392], ["O", 0.8858, 0.1309, 0.3273], ["Ti", 0.1384, 0.2585, 0.4208], ["O", 0.2696, 0.1927, 0.7394], ["O", 0.6378, 0.1137, 0.2397], ["Ti", 0.6377, 0.5005, 0.3358], ["Ti", 0.2376, 0.8344, 0.6139], ["Ti", 0.1682, 0.1124, 0.6326], ["O", 0.559, 0.5365, 0.2007], ["Ti", 0.6821, 0.4841, 0.7451], ["O", 0.133, 0.5531, 0.1781], ["Ti", 0.0159, 0.623, 0.2483], ["O", 0.0769, 0.4031, 0.7962], ["La", 0.3328, 0.5242, 0.1766], ["O", 0.9715, 0.5626, 0.3906], ["O", 0.5199, 0.8911, 0.1316], ["O", 0.5611, 0.3511, 0.7698], ["O", 0.7014, 0.8393, 0.6024], ["O", 0.6739, 0.1159, 0.7018], ["O", 0.8249, 0.4599, 0.8089], ["Ti", 0.2158, 0.8897, 0.9041], ["O", 0.2829, 0.9983, 0.6106], ["O", 0.1352, 0.2831, 0.6015], ["Ti", 0.5733, 0.5606, 0.0285], ["O", 0.7414, 0.3785, 0.2904], ["O", 0.5268, 0.0092, 0.562], ["O", 0.1768, 0.8529, 0.074], ["O", 0.0066, 0.326, 0.4076], ["O", 0.3051, 0.0102, 0.2076], ["O", 0.5258, 0.4336, 0.4214], ["Ti", 0.7558, 0.696, 0.5492], ["Ti", 0.5289, 0.8096, 0.9996], ["Ti", 0.4245, 0.3057, 0.4241], ["La", 0.5646, 0.2565, 0.0825], ["O", 0.2976, 0.8729, 0.4448], ["O", 0.0572, 0.8831, 0.8966], ["O", 0.5598, 0.5529, 0.8519], ["Ti", 0.4473, 0.4339, 0.8353], ["O", 0.0878, 0.8142, 0.5758], ["Ti", 0.3178, 0.1716, 0.2224], ["Ti", 0.8061, 0.7328, 0.1233], ["O", 0.3311, 0.4622, 0.6907], ["O", 0.0509, 0.0617, 0.7191], ["O", 0.4937, 0.1371, 0.8798], ["O", 0.8547, 0.5749, 0.1766], ["O", 0.369, 0.1421, 0.3934], ["O", 0.8126, 0.2425, 0.1315], ["O", 0.6952, 0.2012, 0.4708], ["Ti", 0.406, 0.9992, 0.465], ["Ti", 0.8519, 0.1202, 0.0175], ["O", 0.445, 0.6552, 0.033], ["O", 0.868, 0.795, 0.9951], ["O", 0.113, 0.7271, 0.3603], ["La", 0.9367, 0.4106, 0.5751], ["O", 0.7335, 0.8418, 0.2112], ["O", 0.498, 0.9256, 0.3537], ["O", 0.3085, 0.5685, 0.3778], ["O", 0.48, 0.2578, 0.5668], ["Ti", 0.6313, 0.251, 0.6082], ["Ti", 0.0045, 0.682, 0.5025], ["O", 0.8563, 0.03, 0.5899], ["O", 0.9409, 0.0118, 0.0906], ["O", 0.6947, 0.4302, 0.038], ["O", 0.3715, 0.8589, 0.9766], ["O", 0.8853, 0.7777, 0.4581], ["O", 0.4633, 0.4248, 0.0033], ["Ti", 0.691, 0.9883, 0.5589], ["O", 0.2553, 0.8127, 0.7688], ["O", 0.1132, 0.1035, 0.4727], ["Ti", 0.0018, 0.8703, 0.0452], ["O", 0.3565, 0.1942, 0.0631], ["Ti", 0.8238, 0.4143, 0.1234], ["O", 0.281, 0.3656, 0.4557], ["O", 0.6935, 0.6241, 0.4188], ["O", 0.6825, 0.1111, 0.0008], ["O", 0.9457, 0.2063, 0.9269], ["O", 0.6623, 0.6979, 0.0313], ["Ti", 0.9406, 0.3595, 0.8667], ["Ti", 0.7567, 0.2042, 0.3131], ["Ti", 0.2167, 0.3498, 0.736], ["Ti", 0.3275, 0.8737, 0.137], ["O", 0.968, 0.7712, 0.1855], ["La", 0.9529, 0.966, 0.4151], ["O", 0.8966, 0.6164, 0.6051], ["O", 0.5944, 0.9016, 0.8821], ["O", 0.8952, 0.2578, 0.7156], ["O", 0.9402, 0.4161, 0.0169], ["O", 0.6748, 0.6144, 0.6621], ["Ti", 0.3403, 0.169, 0.8993], ["O", 0.7152, 0.3899, 0.6108], ["Ti", 0.6405, 0.049, 0.8576], ["O", 0.184, 0.237, 0.2615], ["O", 0.725, 0.9676, 0.4042]]}, "structure_after_r2scan": {"lattice_angstrom": [[11.23, 0.088, -0.06], [0.088, 11.511, -0.076], [-0.06, -0.076, 11.399]], "sites_fractional": [["O", 0.8204, 0.0353, 0.8613], ["O", 0.1259, 0.537, 0.5709], ["O", 0.2406, 0.0466, 0.9025], ["O", 0.3289, 0.7432, 0.2318], ["Ti", 0.6305, 0.9566, 0.2693], ["Ti", 0.8897, 0.0992, 0.7293], ["O", 0.3068, 0.3388, 0.8765], ["Ti", 0.2691, 0.7258, 0.3799], ["O", 0.4273, 0.2972, 0.2521], ["O", 0.3064, 0.6853, 0.5558], ["Ti", 0.2759, 0.5268, 0.5382], ["O", 0.8907, 0.1154, 0.3192], ["Ti", 0.1314, 0.255, 0.4192], ["O", 0.2723, 0.1932, 0.7343], ["O", 0.6431, 0.1183, 0.2431], ["Ti", 0.6315, 0.5011, 0.3387], ["Ti", 0.2432, 0.8331, 0.6147], ["Ti", 0.1664, 0.1123, 0.6305], ["O", 0.5534, 0.5373, 0.2015], ["Ti", 0.679, 0.4861, 0.7431], ["O", 0.1271, 0.5569, 0.1761], ["Ti", 0.0131, 0.6272, 0.2526], ["O", 0.0741, 0.4014, 0.7936], ["La", 0.3297, 0.527, 0.1713], ["O", 0.9762, 0.5622, 0.3948], ["O", 0.5178, 0.8909, 0.1332], ["O", 0.566, 0.3503, 0.7695], ["O", 0.6984, 0.8382, 0.6099], ["O", 0.6812, 0.1126, 0.7013], ["O", 0.8236, 0.4618, 0.8095], ["Ti", 0.2163, 0.8921, 0.9017], ["O", 0.2813, 0.9969, 0.6098], ["O", 0.1298, 0.2811, 0.5987], ["Ti", 0.5707, 0.5621, 0.0288], ["O", 0.7369, 0.3818, 0.2907], ["O", 0.5268, 0.012, 0.5613], ["O", 0.1769, 0.8514, 0.0692], ["O", 0.993, 0.3186, 0.4069], ["O", 0.296, 0.0097, 0.208], ["O", 0.5161, 0.4392, 0.4228], ["Ti", 0.7519, 0.695, 0.5536], ["Ti", 0.5311, 0.8112, 0.9993], ["Ti", 0.423, 0.3056, 0.4227], ["La", 0.5664, 0.2623, 0.089], ["O", 0.3053, 0.8675, 0.4481], ["O", 0.0552, 0.8814, 0.89], ["O", 0.5548, 0.552, 0.8526], ["Ti", 0.4472, 0.431, 0.8345], ["O", 0.0903, 0.8126, 0.579], ["Ti", 0.3136, 0.1706, 0.2215], ["Ti", 0.8087, 0.7344, 0.1212], ["O", 0.3342, 0.4573, 0.6908], ["O", 0.0512, 0.0645, 0.7203], ["O", 0.494, 0.1371, 0.8751], ["O", 0.8549, 0.579, 0.1797], ["O", 0.3631, 0.1438, 0.3933], ["O", 0.8186, 0.2463, 0.1363], ["O", 0.7116, 0.2035, 0.4713], ["Ti", 0.4038, 0.0011, 0.4639], ["Ti", 0.857, 0.1224, 0.0181], ["O", 0.4416, 0.6587, 0.0331], ["O", 0.8714, 0.7858, 0.99], ["O", 0.1084, 0.7334, 0.3642], ["La", 0.9368, 0.4098, 0.5797], ["O", 0.7377, 0.8517, 0.2017], ["O", 0.4952, 0.9349, 0.3476], ["O", 0.3009, 0.5663, 0.3749], ["O", 0.4898, 0.2568, 0.5614], ["Ti", 0.6419, 0.2507, 0.6072], ["Ti", 0.0048, 0.6788, 0.5096], ["O", 0.8597, 0.0226, 0.5881], ["O", 0.945, 0.0093, 0.0867], ["O", 0.6953, 0.4323, 0.0406], ["O", 0.3727, 0.8622, 0.9761], ["O", 0.8822, 0.773, 0.463], ["O", 0.4606, 0.4276, 0.0046], ["Ti", 0.6928, 0.9833, 0.5616], ["O", 0.2637, 0.813, 0.7694], ["O", 0.1115, 0.1017, 0.469], ["Ti", 0.0035, 0.8674, 0.0389], ["O", 0.3582, 0.1913, 0.0631], ["Ti", 0.8267, 0.4168, 0.1273], ["O", 0.2765, 0.3639, 0.4564], ["O", 0.6901, 0.6244, 0.4209], ["O", 0.6852, 0.1183, 0.0012], ["O", 0.9502, 0.209, 0.9308], ["O", 0.6619, 0.6966, 0.0316], ["Ti", 0.9391, 0.3582, 0.8675], ["Ti", 0.7688, 0.2053, 0.3117], ["Ti", 0.2172, 0.3482, 0.7332], ["Ti", 0.3302, 0.8746, 0.1388], ["O", 0.9681, 0.7752, 0.1869], ["La", 0.9585, 0.953, 0.4097], ["O", 0.8938, 0.6153, 0.609], ["O", 0.5996, 0.9051, 0.8878], ["O", 0.8874, 0.2564, 0.7185], ["O", 0.9405, 0.4174, 0.0182], ["O", 0.6658, 0.6162, 0.6631], ["Ti", 0.3391, 0.1684, 0.8985], ["O", 0.7146, 0.3947, 0.607], ["Ti", 0.6431, 0.0507, 0.8589], ["O", 0.1784, 0.2393, 0.2586], ["O", 0.7246, 0.9601, 0.4059]]}, "run_times": ["r²SCAN and HSE06 on the channel's crystal in our DFT code (8 atoms): 8 s on 16 vCPUs (Intel Xeon).", "melt and quench of the insulator on the channel with PET-MAD, 10 runs (283 atoms): 866 to 1,458 s each on 16 vCPUs (AMD EPYC, Intel Xeon).", "r²SCAN relaxation of the stack in our DFT code, 10 runs (379 atoms): 269 to 809 s each on 16 vCPUs (Intel Xeon).", "melt, quench and vibrations of the glass with PET-MAD, on its energy's gradient, 6 runs (103 atoms): 3,712 to 4,238 s each on 4 vCPUs (AMD EPYC).", "r²SCAN relaxation of the glass in our DFT code, 6 runs (103 atoms): 164 to 595 s each on 16 vCPUs (AMD EPYC, Intel Xeon).", "levels of the glass in our DFT code, once with HSE06 and twice with dielectric-dependent PBE0, 6 runs (103 atoms): 295 to 743 s each on 16 vCPUs (AMD EPYC, Intel Xeon)."]}